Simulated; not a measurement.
{"title": "Selective deposition: Mo(CO)₆ [hexacarbonylmolybdenum] on a layer of the inhibitor EtI [iodoethane] on amorphous Al₂O₃ with 7.2 OH per nm²", "layer": {"each_molecule_binds_by": "EtI + H* → C₂H₅* + HI", "molecules_in_the_full_cell": 5, "molecules_per_nm2": 4.5, "note": "The layer is taken as given here, whether or not it would form and last at a process's temperature."}, "notation": "A star marks what is bound to the surface, and an inhibitor's group is written as its formula in square brackets.", "series": [{"series": "Selective deposition: Mo(CO)₆ [hexacarbonylmolybdenum] on a layer of EtI [iodoethane] on each surface", "what_changes": "the surface"}, {"series": "Selective deposition: each precursor on a layer of EtI [iodoethane] on amorphous Al₂O₃ with 7.2 OH per nm²", "what_changes": "the precursor"}, {"series": "Selective deposition: Mo(CO)₆ [hexacarbonylmolybdenum] on a layer of each inhibitor on amorphous Al₂O₃ with 7.2 OH per nm²", "what_changes": "the inhibitor"}], "method": {"slab": "The slab was cut from a glass that the learned potential PET-MAD-S 1.6 quenched from the melt, and that r²SCAN+rVV10 relaxed to zero stress. Its lower part is held, and carries three split water molecules. That potential placed the water, and annealed the slab, and r²SCAN+rVV10 then chose among several forms. Learned potentials proposed the layer's packing. For this record DFT relaxed all but the 52 held atoms of the slab's 141 (Al₃₆C₁₀H₃₄O₆₁), in a periodic cell of 10.36 by 10.70 Å at 90° (1.11 nm²) that is 32.5 Å high. Those atoms and that height are the full layer's.", "dft": "Plane-wave PAW DFT, with a cutoff of 540 eV (around which the plane waves fade out), the Γ point alone, Gaussian smearing of 0.01 eV and a dipole correction. Each gas is one molecule in a box, at the same cutoff. Structures were converged on r²SCAN+rVV10's own forces, to 0.05 eV/Å, or at worst 0.1, unless a doubt says otherwise, by our optimiser, in which a learned potential only chooses the next point. Each energy is then a single point with a search for lower electronic states, magnetic ones included. The values in HSE06-D3(BJ), optB88-vdW, rev-vdW-DF2 and ωB97M-V are such single points on r²SCAN+rVV10's structures, and not those methods' own minima or saddles.", "search": "The structures were proposed by the potential PET-MAD (PET-MAD-S 1.6, learned from r²SCAN without spin), with D3(BJ) added. For binding, the whole precursor was dropped on the layer from up to 32 starts, and the lowest were briefly annealed with the layer. A reaction's own start counts as bound too, unless the potential's way in to it has a hump that would hinder it. A lower start behind such a hump is noted, or listed as a reaction if it binds by over 1.8 eV. Each search's energies count from the lowest, in DFT, of a few forms of the layer alone, among them any lower one that it had itself made. These reactions were searched, unless a note says otherwise: up to three sorts with the face itself, at the roomiest places that the layer leaves, and the likeliest of a few sorts of attack on the inhibitor. For each, the precursor was lowered into the layer from up to 32 starts, held with its bonds half made, and annealed. The lowest structures were climbed to saddles, or scanned along those bonds. Where the top was low, the precursor was also drawn back out by stages, to look for a higher point on its way in. DFT then converged the best path's top and its products, but didn't follow the path between them. A saddle has a negative curvature in DFT along the reacting bonds, and may have soft unstable motions besides. Where none was reached, the top is a structure that springs held, without the springs' energy, which can lie above or below the true saddle. Where the way in has a top too, the values are for the one whose free energy at 500 K is estimated to be higher, and each rate takes whichever is higher by its own method and temperature. A second learned potential also annealed some of the best structures, and its structure is used where DFT found that clearly lower. A lower pose or path, or another reaction altogether, may exist.", "states": "All of these are r²SCAN+rVV10's, unless a key names another method. An atom's number is its place in the cell, and a bonded neighbour is any atom within about 1.3 times the sum of the covalent radii, which at a saddle can be a mere contact. Energies count from the surface before the step, with any arriving gas far away. A slab's gap and edges are those of the whole thin slab at its k-points, surface states and underside included, so they aren't the material's own. The dipole is the whole cell's, and is positive where its positive end is on top. The room above a site is the mean distance to the inhibitors' nearest heavy atom from points 1.5, 3 and 4.5 Å above it, each counted up to 6 Å. Positions are those of the precursor and the atoms that hold it, with the vacuum along +z.", "rates": "Rates are by transition-state theory, from each named method's energies on r²SCAN+rVV10's structures, with a value for each temperature. The spread is the range of the methods' logarithms. rev-vdW-DF2 and optB88-vdW are close kin, so their agreement shows little. Gases are ideal, with their translation, rigid rotation, symmetry number and spin. Calculated vibrations are r²SCAN+rVV10's harmonic ones, of the whole molecule and of the surface's light atoms that it engages. A small imaginary one counts as real, and any under 50 cm⁻¹ is raised to that. Estimated vibrations come from a rule of ours, which turns a gas's rigid motions into soft vibrations and is fitted to calculated ones, so their prefactors are only typical ones. On 919 calculated states, most of them outside that fit, it misses the free energy's thermal part by 12% on average (about 13-fold in a rate at 280 °C), and by far more with bulky ligands, so it's shifted to match a like calculated state where there is one. For a bulky precursor that is bonded or reacting on an insulator's layer, that shift instead comes from fits of ours to how tightly its structure is held, made on about 4,000 calculated states. With each face left out in turn, they miss those states' thermal part by 5% on average (about threefold in a rate at 250 °C). They're less sure in the most crowded states, and at a top that is no saddle. Every site is taken to cover 0.2 nm², to match the calculated one, to ignore its neighbours and to trap each molecule that strikes it while it's empty. Desorption follows from that by detailed balance. “At once” marks a constant over kT/h, about 10¹³ s⁻¹, where this theory fails and no spread is given. A reaction's rate is how fast an unreacted site is converted for good, if that were its only reaction. A product can fall back until its by-product leaves, or until a further step uses it up, which is assumed to take a second. Only the time that a site spends unreacted is counted, so a rate can exceed that step's. The rate includes the wait for a molecule, so it can't exceed the collisions, and methods that all reach that limit may still differ on the barrier. Tunnelling, other conformers and a weakly bound molecule's free gliding are left out, so the spread isn't the whole error. These are single steps on an ideal face, and not rates of growth."}, "known_errors": ["This method's transition states missed our check against measurements: r²SCAN+rVV10 put 18 of 19, mostly of small molecules on silicon and metals, lower against the gas than experiments do, and was off by 0.38 eV on average (76% of their mean size, or 3.7 decades in a rate at 250 °C), and rev-vdW-DF2 by 0.30 eV (59%). A second check judged r²SCAN+rVV10's mean errors by pass marks that we fixed beforehand. Its measurements are mostly of small molecules, and its desorptions mostly of weakly bound ones, near 200 K. The 55 free-energy barriers to desorption from metals were 22% off, mostly too high, which passes, but is no better than guessing one value for all (rev-vdW-DF2 was 30% off, mostly too low, and misses). Without Au and Ag r²SCAN+rVV10's error is 32%, which would miss. The 31 on bare oxides and graphite were 18% off, which passes (rev-vdW-DF2 was 29% off, and misses). The 20 prefactors of desorption were 1.5 decades off, mostly too high, which only just passes, but is no better than guessing one value for all. The 16 free-energy barriers to a first reaction on metals were 26% off, mostly too low, which misses (rev-vdW-DF2 was 26% off, mostly too low, and misses). The 14 free-energy barriers to a layer's decomposition on metals were 51% off, mostly too high, which misses, and is no better than guessing one value for all (rev-vdW-DF2 was 50% off, and misses). The worst was four times too high, in a perfect layer that left its fragments no free site, and 3 more layers gave no value. The 10 chances that a precursor reacts at a collision were 4.2 decades off, too high in 8, which misses, and is no better than guessing one value for all (rev-vdW-DF2 was 4.0 decades off, too high in 8, and misses). About half of those references are our estimates from the dose that saturates a face, whereas the calculation is for its best site. The 12 chances that H₂ or CH₄ reacts at a collision with a metal were 1.6 decades off, too high in 12, which passes (rev-vdW-DF2 was 1.0 decades off, too high in 10, and passes). The 43 full layers' densities were 27% off, which misses. On metals the outcome was right for 42 of 43 molecules that react on heating, and 18 of 27 that leave whole, which misses. Another 5 of its slowest cases hadn't ended. No rate was checked for a precursor of Mo, Ru or Hf, on a native oxide, or for any precursor on a layer.", "The layer is one packing in a small periodic cell, on an ideal slab, and a missing molecule repeats in every cell. A real layer has a range of gaps, and boundaries and dirt, and can spread aside to make room. A co-reactant can also change it, as by hydrolysing a silane's remaining ligands. So these numbers don't say whether a real film grows. No barrier in a layer has been checked against a measurement.", "Forty cases on layers were searched again, from another seed and with twice the effort. In r²SCAN+rVV10, 76 bound states moved by 0.06 eV on average (5% of the binding), and three were lower by 0.2 to 0.9 eV. 126 reactions' tops moved by 0.15 eV (13% of their mean distance from the gas's level): 12 were lower by 0.2 to 1.3 eV, and 14 higher by 0.2 to 1.0. So the fastest rate at 250 °C moved over a hundredfold on 17 of 75 faces. Both searches share their potentials and their rules for sites, and can miss the same path.", "Outside the rates, energies are electronic ones, extrapolated to no smearing, with no zero-point, thermal or entropy terms and no spin–orbit coupling. They hold for this slab and coverage, and the slab's size wasn't varied for this case.", "These are calculated steps on ideal slabs, and no forecast of whether or where a film grows, even where the methods agree. A rule that we built on such steps called 22 of 50 published cases of selective deposition rightly (44%), where always saying “no selectivity” gets 25.", "The Al₂O₃ slab isn't in its lowest form. The values here count from the slab as it was prepared, unless they say otherwise."], "doubts": ["This is one patch of 1.1 nm² of one glass, whose sites differ from each other and from other patches'."], "on_the_full_layer": {"the_layer_alone": {"room_above_the_roomiest_site_Å": 3.0, "gap_eV": {"r²SCAN+rVV10": 3.92, "HSE06-D3(BJ)": 4.95}, "band_edges_from_the_vacuum_eV": {"r²SCAN+rVV10": {"highest_filled": -5.88, "lowest_empty": -1.95}, "HSE06-D3(BJ)": {"highest_filled": -6.68, "lowest_empty": -1.73}}, "dipole_e_Å": -0.15}, "binding": {"value": {"quantity": "adsorption energy of the whole precursor, which is negative where it binds", "eV": {"r²SCAN+rVV10": -0.63, "HSE06-D3(BJ)": -0.66, "optB88-vdW": -0.8, "rev-vdW-DF2": -0.49, "ωB97M-V": -0.68}, "agreement": "The slab's 5 methods with dispersion agree on the sign, and span 0.31 eV, or 49% of r²SCAN+rVV10's value."}, "held_by": "no bond or hydrogen bond, going by distances", "shortest_distances_Å": {"its O to the face's Al": 3.5}, "height_of_its_Mo_above_the_undisturbed_layer's_highest_heavy_atom_Å": 1.1, "bader_charge_of_the_bound_molecule_e": -0.03}, "reactions": [{"sort": "loss of its CO to the gas", "equation": "Mo(CO)₆ → Mo(CO)₅* + CO"}], "not_searched": ["No attack on the inhibitor was searched, since none of the usual sorts suits it and this precursor."], "rates": {"celsius": [150, 250, 350], "gas_pressure_Pa": 10, "log10_collisions_with_a_site_per_second": [4.2, 4.2, 4.1], "the_whole_molecule": {"vibrations": "estimated", "entropy_of_adsorption_J_per_mol_K_at_250_C_and_1_bar": -162, "desorption": {"log10_prefactor_per_second_at_250_C": 16.4, "arrhenius_activation_energy_eV_at_250_C": {"r²SCAN+rVV10": 0.51, "rev-vdW-DF2": 0.38, "optB88-vdW": 0.68, "HSE06-D3(BJ)": 0.55, "ωB97M-V": 0.56}, "log10_rate_constant_per_second": {"r²SCAN+rVV10": [10.3, 11.5, 12.3], "rev-vdW-DF2": [11.9, 12.8, "at once"], "optB88-vdW": [8.3, 9.8, 10.9], "HSE06-D3(BJ)": [9.8, 11.1, 12.0], "ωB97M-V": [9.7, 11.0, 11.8], "spread": [3.6, 3.0, null]}}, "log10_share_of_sites_taken_if_it_did_not_react": {"r²SCAN+rVV10": [-6.1, -7.3, -8.1], "rev-vdW-DF2": [-7.7, -8.6, -9.2], "optB88-vdW": [-4.1, -5.7, -6.8], "HSE06-D3(BJ)": [-5.6, -7.0, -7.8], "ωB97M-V": [-5.5, -6.8, -7.7], "spread": [3.6, 2.9, 2.4]}}, "reactions": [{"equation": "Mo(CO)₆ → Mo(CO)₅* + CO"}]}}, "on_the_layer_with_one_molecule_missing": {"the_layer_alone": {"room_above_the_roomiest_site_Å": 4.0, "gap_eV": {"r²SCAN+rVV10": 3.92, "HSE06-D3(BJ)": 4.94}, "band_edges_from_the_vacuum_eV": {"r²SCAN+rVV10": {"highest_filled": -5.95, "lowest_empty": -2.03}, "HSE06-D3(BJ)": {"highest_filled": -6.75, "lowest_empty": -1.82}}, "dipole_e_Å": -0.2}, "binding": {"value": {"quantity": "adsorption energy of the whole precursor, which is negative where it binds", "eV": {"r²SCAN+rVV10": -0.59, "HSE06-D3(BJ)": -0.61, "optB88-vdW": -0.75, "rev-vdW-DF2": -0.46, "ωB97M-V": -0.65}, "agreement": "The slab's 5 methods with dispersion agree on the sign, and span 0.29 eV, or 49% of r²SCAN+rVV10's value."}, "held_by": "hydrogen bonding of its O to the face's H", "shortest_distances_Å": {"its O to the face's H": 2.11}, "height_of_its_Mo_above_the_undisturbed_layer's_highest_heavy_atom_Å": 2.1, "bader_charge_of_the_bound_molecule_e": -0.04}, "reactions": [{"sort": "loss of its CO to the gas", "equation": "Mo(CO)₆ → Mo(CO)₅* + CO"}], "not_searched": ["No attack on the inhibitor was searched, since none of the usual sorts suits it and this precursor."], "rates": {"celsius": [150, 250, 350], "gas_pressure_Pa": 10, "log10_collisions_with_a_site_per_second": [4.2, 4.2, 4.1], "the_whole_molecule": {"vibrations": "estimated", "entropy_of_adsorption_J_per_mol_K_at_250_C_and_1_bar": -162, "desorption": {"log10_prefactor_per_second_at_250_C": 16.4, "arrhenius_activation_energy_eV_at_250_C": {"r²SCAN+rVV10": 0.48, "optB88-vdW": 0.63, "HSE06-D3(BJ)": 0.5, "ωB97M-V": 0.54}, "log10_rate_constant_per_second": {"r²SCAN+rVV10": [10.7, 11.8, 12.5], "rev-vdW-DF2": [12.2, "at once", "at once"], "optB88-vdW": [8.9, 10.3, 11.3], "HSE06-D3(BJ)": [10.4, 11.6, 12.4], "ωB97M-V": [10.0, 11.2, 12.0], "spread": [3.3, null, null]}}, "log10_share_of_sites_taken_if_it_did_not_react": {"r²SCAN+rVV10": [-6.5, -7.7, -8.4], "rev-vdW-DF2": [-8.0, -8.9, -9.5], "optB88-vdW": [-4.7, -6.2, -7.2], "HSE06-D3(BJ)": [-6.2, -7.5, -8.2], "ωB97M-V": [-5.8, -7.1, -7.9], "spread": [3.3, 2.7, 2.3]}}, "reactions": [{"equation": "Mo(CO)₆ → Mo(CO)₅* + CO"}]}}, "run_times": ["annealing of the layer with the learned potential PET-MAD and D3(BJ), 2 runs (135 to 141 atoms): 299 to 1,055 s each on 16 vCPUs (AMD EPYC, Intel Xeon).", "search for the precursor's poses on the layer with the learned potential PET-MAD and D3(BJ), 2 runs (148 to 154 atoms): 1,143 to 1,447 s each on 16 vCPUs (AMD EPYC).", "search for the precursor's reaction in the layer with the learned potential PET-MAD and D3(BJ), 2 runs (148 to 154 atoms): 3,592 to 3,677 s each on 16 vCPUs (AMD EPYC).", "r²SCAN+rVV10 relaxation of a molecule in the DFT code, with the learned potential PET-MAD choosing the steps, 2 runs (2 to 13 atoms): 14 to 85 s each on 8 vCPUs (AMD EPYC).", "r²SCAN+rVV10 single point of a molecule in the DFT code, with a search for lower electronic states, 2 runs (2 to 13 atoms): 18 to 46 s each on 8 vCPUs (AMD EPYC).", "r²SCAN+rVV10 relaxation, with the learned potential PET-MAD choosing the steps, 17 runs (135 to 154 atoms): 25 to 477 s each on 16 vCPUs (AMD EPYC, Intel Xeon).", "anneals by molecular dynamics, and relaxations with a learned potential, and not DFT, 4 runs (148 to 154 atoms): 146 to 201 s each on one shared H100.", "r²SCAN+rVV10 single point, with a search for lower electronic states, 11 runs (135 to 154 atoms): 65 to 445 s each on 16 vCPUs (AMD EPYC, Intel Xeon).", "r²SCAN+rVV10 search for a saddle in the DFT code, with the learned potential PET-MAD choosing the steps, 4 runs (148 to 154 atoms): 164 to 1,801 s each on 16 vCPUs (AMD EPYC, Intel Xeon).", "rev-vdW-DF2 single point, with a search for lower electronic states, 3 runs (135 to 154 atoms): 76 to 104 s each on 16 vCPUs (Intel Xeon).", "optB88-vdW single point, with a search for lower electronic states, 3 runs (135 to 154 atoms): 60 to 125 s each on 16 vCPUs (AMD EPYC, Intel Xeon).", "HSE06-D3(BJ) single point, with a search for lower electronic states, 3 runs (135 to 154 atoms): 159 to 774 s each on 16 vCPUs (AMD EPYC, Intel Xeon).", "ωB97M-V single point, with a search for lower electronic states, 3 runs (135 to 154 atoms): 1,269 to 1,551 s each on 16 vCPUs (Intel Xeon).", "rev-vdW-DF2 single point of a molecule in the DFT code, with a search for lower electronic states, 2 runs (2 to 13 atoms): 12 to 25 s each on 8 vCPUs (AMD EPYC).", "optB88-vdW single point of a molecule in the DFT code, with a search for lower electronic states, 2 runs (2 to 13 atoms): 10 to 25 s each on 8 vCPUs (AMD EPYC).", "HSE06-D3(BJ) single point of a molecule in the DFT code, with a search for lower electronic states (13 atoms): 9 s on one H200.", "ωB97M-V single point of a molecule in the DFT code, with a search for lower electronic states (13 atoms): 17 s on one H200.", "HSE06-D3(BJ) single point of a molecule in the DFT code, with a search for lower electronic states (2 atoms): 11 s on 8 vCPUs (AMD EPYC).", "ωB97M-V single point of a molecule in the DFT code, with a search for lower electronic states (2 atoms): 28 s on 8 vCPUs (AMD EPYC).", "rev-vdW-DF2 single points on 4 structures in the DFT code, with a search for lower electronic states, 2 runs (148 to 154 atoms): 284 to 489 s each on 16 vCPUs (AMD EPYC, Intel Xeon).", "optB88-vdW single points on 4 structures in the DFT code, with a search for lower electronic states, 2 runs (148 to 154 atoms): 198 to 440 s each on 16 vCPUs (Intel Xeon).", "HSE06-D3(BJ) single points on 4 structures in the DFT code, with a search for lower electronic states, 2 runs (148 to 154 atoms): 778 to 2,118 s each on 16 vCPUs (AMD EPYC, Intel Xeon).", "ωB97M-V single points on 4 structures in the DFT code, with a search for lower electronic states, 2 runs (148 to 154 atoms): 2,983 to 5,359 s each on 16 vCPUs (AMD EPYC, Intel Xeon).", "r²SCAN+rVV10 force constants by finite differences in the DFT code (148 atoms): 562 s on 16 vCPUs (AMD EPYC).", "r²SCAN+rVV10 force constants by finite differences in the DFT code (13 atoms): 432 s on 8 vCPUs (AMD EPYC)."]}